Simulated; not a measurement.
{"material": "amorphous Co₄₅Fe₂₉B₂₆", "nominal_atomic_percent": {"B": 26.0, "Co": 45.0, "Fe": 29.0}, "how_its_cells_were_made": "The learned potential PET-OMat-S 1.0 cooled 4 melts of about 100 atoms (starting temperature 2600 to 2700 K) at 70 to 75 K/ps, with its pressure corrected to DFT's, to 45% of their starting temperature, and then to 300 K in a few ps. VASP, in r²SCAN at one k-point, with collinear spin from a ferromagnetic start, then relaxed each glass's atoms and volume at 0 K. So fast a quench leaves more disorder than a real glass has, and the composition may really crystallise or unmix.", "cell": "Number 4 of 4. One cell's values scatter about the glass's.", "atoms_in_the_cell": {"B": 26, "Co": 46, "Fe": 29}, "structure": {"method": "A learned potential's quench, relaxed in r²SCAN by VASP.", "cubic_cell_side_angstrom": 9.942, "positions_angstrom": {"B": [[2.56, 4.58, 6.98], [6.03, 6.64, 1.42], [4.13, 7.44, 8.46], [3.52, 2.58, 4.86], [5.19, 2.13, 1.97], [3.62, 1.46, 1.66], [4.09, 5.21, 3.2], [0.15, 7.73, 3.45], [8.2, 1.04, 9.61], [7.82, 6.56, 8.0], [5.44, 7.44, 5.61], [8.68, 2.88, 3.8], [1.51, 9.27, 1.13], [2.23, 1.26, 4.69], [8.64, 4.77, 5.83], [2.54, 6.25, 6.05], [0.49, 4.35, 0.95], [8.03, 9.54, 3.23], [7.49, 3.95, 9.83], [9.76, 8.64, 8.18], [1.89, 2.92, 3.99], [7.14, 1.59, 6.57], [7.4, 5.68, 1.83], [0.7, 1.35, 1.02], [3.42, 4.2, 8.51], [6.43, 5.51, 7.73]], "Co": [[2.78, 2.02, 8.21], [6.78, 2.16, 0.63], [2.0, 2.99, 0.62], [9.08, 6.63, 4.83], [7.12, 8.36, 4.61], [5.88, 8.43, 2.34], [3.97, 1.0, 3.65], [6.16, 9.62, 6.4], [1.79, 7.53, 2.29], [0.26, 1.52, 4.33], [7.67, 2.41, 8.31], [0.19, 7.72, 0.58], [1.9, 1.16, 2.56], [4.01, 6.67, 1.85], [5.14, 0.43, 0.73], [9.44, 9.14, 4.83], [9.82, 5.81, 2.45], [1.71, 5.88, 0.42], [2.83, 4.56, 4.88], [0.44, 1.8, 8.23], [2.88, 7.94, 0.08], [8.41, 8.01, 6.72], [7.87, 1.08, 4.79], [5.66, 3.97, 8.71], [6.01, 7.64, 7.67], [2.58, 0.62, 0.16], [5.41, 8.0, 0.06], [6.63, 0.01, 8.81], [9.36, 2.76, 0.12], [1.41, 6.45, 4.36], [4.28, 5.75, 9.64], [9.81, 0.02, 9.8], [3.74, 6.82, 4.48], [9.92, 9.44, 2.43], [0.04, 6.66, 8.33], [8.06, 8.09, 9.26], [8.22, 3.9, 1.82], [3.68, 3.22, 2.8], [6.78, 5.93, 9.66], [4.79, 9.03, 4.49], [5.53, 1.73, 5.26], [0.97, 7.81, 6.39], [0.22, 4.18, 4.45], [1.71, 2.79, 6.12], [4.14, 3.31, 6.66], [6.26, 0.6, 3.05]], "Fe": [[9.01, 5.57, 0.17], [7.77, 4.89, 3.88], [5.39, 1.74, 7.83], [0.61, 5.3, 6.45], [2.4, 6.35, 8.12], [3.54, 0.72, 6.23], [8.61, 0.29, 7.4], [6.75, 3.68, 6.31], [4.24, 2.71, 0.07], [1.82, 9.13, 8.3], [5.89, 6.45, 3.58], [3.59, 8.17, 6.52], [8.15, 7.51, 2.44], [8.4, 4.6, 7.92], [7.01, 6.13, 5.92], [0.45, 3.03, 2.44], [9.18, 2.7, 6.27], [7.57, 9.51, 1.08], [1.02, 0.38, 6.33], [4.53, 5.71, 6.85], [8.58, 1.45, 2.2], [2.09, 4.92, 2.53], [5.24, 4.34, 4.64], [4.25, 9.6, 8.49], [1.06, 4.16, 8.59], [6.63, 2.84, 3.34], [1.98, 9.09, 4.24], [3.6, 9.12, 2.07], [5.63, 4.43, 1.7]]}}, "density": {"method": "The volume that VASP's r²SCAN gave after the learned potential's quench.", "known_error": "Against 31 measured amorphous metals it was 3% high on average, and its root-mean-square error in a change was 9%.", "g_per_cm3": 7.79}}